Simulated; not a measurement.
{"series": "HfO2 with 2n N on anion sites and n anion vacancies, in a cell of 32 formula units, stress-free", "what_changes": "the number n", "about": "These values are gathered from the members' own records, and the series may have further members that aren't given here. A pair of members is compared in the methods that have both. The methods disagree on it if two put it in opposite orders, each by more than any stated margin, and it's otherwise too close to tell if one is within that margin. Signs are counted likewise. A percentage is null where the mean size is within the margin. Agreement between methods doesn't show that they're right.", "quantities": [{"quantity": "the monoclinic (P2₁/c) phase's energy over the polar phase's, in meV per formula unit", "methods_and_checks": ["DFT, from structures that the learned potential PET-MAD proposed. Each semilocal functional has its own relaxations, and any other method is a single point on those of r²SCAN+rVV10. The nearest checks against measurements follow, for r²SCAN+rVV10. The tetragonal phase's energy over the monoclinic's at 0 K, against the heats of that change in hot HfO2 and ZrO2: 28% too high on 2 values (mark 30%); the change is 98% off. This missed our marks. Whether the dopants with which one lab found a high remanent polarisation (Y, La, Sr, Ba, Nd, Sm and Er) favour polar over monoclinic HfO2, at 6.25%, more than those with a low one (Al, Ga, In, Mg, Co and Ni): 42 of 42 pairs go the right way. This met our marks. The order within either group wasn't tested. Which way HfO2's phases move with more Y, Sr, Ba, Mg or Ce, against experiment: 5 of 6 go the right way. This met our marks. The wrong one is Mg's."], "members": [{"member": "n = 0 (Hf32O64)", "r²SCAN+rVV10": -44.2, "r²SCAN": -61.7, "PBEsol": -60.8, "LDA": -49.6, "HSE06": -69.3, "RPA@r²SCAN": -45.1}, {"member": "n = 1 (Hf32O61N2)", "r²SCAN+rVV10": -53.0, "r²SCAN": -69.9, "PBEsol": -67.3, "LDA": -56.6, "HSE06": -78.5}, {"member": "n = 2 (Hf32O58N4)", "r²SCAN": -71.4, "PBEsol": -71.0, "LDA": -57.4, "HSE06": -80.7}, {"member": "n = 3 (Hf32O55N6)", "r²SCAN": -55.0, "PBEsol": -53.3, "LDA": -43.7, "HSE06": -62.0}]}, {"quantity": "the tetragonal (P4₂/nmc) phase's energy over the polar phase's, in meV per formula unit", "methods_and_checks": ["DFT, from structures that the learned potential PET-MAD proposed. Each semilocal functional has its own relaxations, and any other method is a single point on those of r²SCAN+rVV10. The nearest checks against measurements follow, for r²SCAN+rVV10. The tetragonal phase's energy over the monoclinic's at 0 K, against the heats of that change in hot HfO2 and ZrO2: 28% too high on 2 values (mark 30%); the change is 98% off. This missed our marks. Whether the dopants with which one lab found a high remanent polarisation (Y, La, Sr, Ba, Nd, Sm and Er) favour polar over monoclinic HfO2, at 6.25%, more than those with a low one (Al, Ga, In, Mg, Co and Ni): 42 of 42 pairs go the right way. This met our marks. The order within either group wasn't tested. Which way HfO2's phases move with more Y, Sr, Ba, Mg or Ce, against experiment: 5 of 6 go the right way. This met our marks. The wrong one is Mg's."], "members": [{"member": "n = 0 (Hf32O64)", "r²SCAN+rVV10": 81.3, "r²SCAN": 82.7, "PBEsol": 75.3, "LDA": 68.3, "HSE06": 77.2, "RPA@r²SCAN": 74.4}, {"member": "n = 1 (Hf32O61N2)", "note": "Its own record lists a doubt. The cell that is listed as tetragonal is so only on average. It has distorted with the cell's own period, and only 68% of the Hf and Zr that could have eight bonds keep them. An undistorted tetragonal phase would lie higher.", "r²SCAN+rVV10": 57.6, "r²SCAN": 59.5, "PBEsol": 54.4, "LDA": 48.4, "HSE06": 55.2}, {"member": "n = 2 (Hf32O58N4)", "note": "Its own record lists a doubt. The cell that is listed as tetragonal is so only on average. It has distorted with the cell's own period, and only 58% of the Hf and Zr that could have eight bonds keep them. An undistorted tetragonal phase would lie higher.", "r²SCAN": 21.9, "PBEsol": 15.4, "LDA": 9.1, "HSE06": 18.0}, {"member": "n = 3 (Hf32O55N6)", "note": "Its own record lists a doubt. Of the Hf and Zr that could have eight bonds in the tetragonal cell, fewer keep them in r²SCAN (50%) and PBEsol (55%) than in r²SCAN+rVV10 (80%). So that cell has distorted there, and part of the difference between the functionals is one of structure.", "PBEsol": -14.6, "LDA": -24.4, "HSE06": -9.8}]}, {"quantity": "the polar phase's gap, in eV", "methods_and_checks": ["DFT, from structures that the learned potential PET-MAD proposed. Each semilocal functional has its own relaxations, and any other method is a single point on those of r²SCAN+rVV10. The gap counts a defect's level. The nearest checks against measurements follow. The HSE06 gap, against a film of Hf0.5Zr0.5O2: 6% too high on 1 value (mark 10%). This met our marks."], "members": [{"member": "n = 0 (Hf32O64)", "r²SCAN+rVV10": 4.98, "r²SCAN": 4.98, "PBEsol": 4.38, "LDA": 4.37, "HSE06": 6.14, "G₀W₀@r²SCAN": 6.47}, {"member": "n = 1 (Hf32O61N2)", "r²SCAN+rVV10": 3.81, "r²SCAN": 3.88, "PBEsol": 3.42, "LDA": 3.39, "HSE06": 4.8}, {"member": "n = 2 (Hf32O58N4)", "r²SCAN+rVV10": 3.88, "r²SCAN": 3.88, "PBEsol": 3.41, "LDA": 3.41, "HSE06": 4.83}, {"member": "n = 3 (Hf32O55N6)", "r²SCAN+rVV10": 3.86, "r²SCAN": 3.91, "PBEsol": 3.43, "LDA": 3.39, "HSE06": 4.8}], "agreement": {"margin": 0.03, "all methods": {"on_each_member's_sign": {"agree": 4, "disagree": 0}, "on_each_pair's_order": {"agree": 3, "disagree": 0, "too_close_to_tell": 3}}, "r²SCAN against r²SCAN+rVV10": {"on_each_member's_sign": {"agree": 4, "disagree": 0}, "on_each_pair's_order": {"agree": 3, "disagree": 0, "too_close_to_tell": 3}, "mean_difference": 0.03, "mean_absolute_difference_as_percent_of_the_mean_size": 0.7, "mean_absolute_difference_in_changes_between_members_as_percent_of_their_mean_size": 7.4}, "PBEsol against r²SCAN+rVV10": {"on_each_member's_sign": {"agree": 4, "disagree": 0}, "on_each_pair's_order": {"agree": 3, "disagree": 0, "too_close_to_tell": 3}, "mean_difference": -0.473, "mean_absolute_difference_as_percent_of_the_mean_size": 11.4, "mean_absolute_difference_in_changes_between_members_as_percent_of_their_mean_size": 19.0}, "LDA against r²SCAN+rVV10": {"on_each_member's_sign": {"agree": 4, "disagree": 0}, "on_each_pair's_order": {"agree": 3, "disagree": 0, "too_close_to_tell": 3}, "mean_difference": -0.492, "mean_absolute_difference_in_changes_between_members_as_percent_of_their_mean_size": 16.1}, "HSE06 against r²SCAN+rVV10": {"on_each_member's_sign": {"agree": 4, "disagree": 0}, "on_each_pair's_order": {"agree": 3, "disagree": 0, "too_close_to_tell": 3}, "mean_difference": 1.01, "mean_absolute_difference_as_percent_of_the_mean_size": 24.4, "mean_absolute_difference_in_changes_between_members_as_percent_of_their_mean_size": 19.8}}}, {"quantity": "the barrier to uniform reversal by the tetragonal structure, in meV per formula unit", "methods_and_checks": ["DFT, from structures that the learned potential PET-MAD proposed. Each semilocal functional has its own relaxations, and any other method is a single point on those of r²SCAN+rVV10. A barrier is its top over the starting state, so it leaves out the larger climb from any lower structure on the way. Barriers have no measured values. The nearest checks against measurements follow, for r²SCAN+rVV10. The steepest slope of a uniform reversal's energy against its polarisation, on the route where it's least, against the coercive fields along c of (111) HfO2 films with Ce, Y or Zr: 7.7 times as large on 5 values (mark 50%). This missed our marks. Films switch by nuclei and moving walls."], "members": [{"member": "n = 0 (Hf32O64)", "r²SCAN+rVV10": 85.6, "r²SCAN": 84.6, "PBEsol": 79.8, "LDA": 78.9, "HSE06": 80.2, "RPA@r²SCAN": 83.9}, {"member": "n = 1 (Hf32O61N2)", "r²SCAN+rVV10": 70.9, "r²SCAN": 71.8, "PBEsol": 66.8, "LDA": 63.9, "HSE06": 66.8}, {"member": "n = 2 (Hf32O58N4)", "note": "Its own record lists a doubt. In LDA, the reversed state of the route by the tetragonal structure distorted past our own limits for counting it as that phase, or changed its variant.", "r²SCAN+rVV10": 34.0, "r²SCAN": 34.3, "PBEsol": 32.1, "HSE06": 31.2}, {"member": "n = 3 (Hf32O55N6)", "note": "No value, as the reversed state distorted past our own limits for counting it as that phase, or changed its variant."}], "agreement": {"margin": 2.0, "all methods": {"on_each_member's_sign": {"agree": 3, "disagree": 0}, "on_each_pair's_order": {"agree": 3, "disagree": 0}}, "r²SCAN against r²SCAN+rVV10": {"on_each_member's_sign": {"agree": 3, "disagree": 0}, "on_each_pair's_order": {"agree": 3, "disagree": 0}, "mean_difference": 0.0667, "mean_absolute_difference_as_percent_of_the_mean_size": 1.2, "mean_absolute_difference_in_changes_between_members_as_percent_of_their_mean_size": 3.7}, "PBEsol against r²SCAN+rVV10": {"on_each_member's_sign": {"agree": 3, "disagree": 0}, "on_each_pair's_order": {"agree": 3, "disagree": 0}, "mean_difference": -3.93, "mean_absolute_difference_as_percent_of_the_mean_size": 6.2, "mean_absolute_difference_in_changes_between_members_as_percent_of_their_mean_size": 7.6}, "HSE06 against r²SCAN+rVV10": {"on_each_member's_sign": {"agree": 3, "disagree": 0}, "on_each_pair's_order": {"agree": 3, "disagree": 0}, "mean_difference": -4.1, "mean_absolute_difference_as_percent_of_the_mean_size": 6.5, "mean_absolute_difference_in_changes_between_members_as_percent_of_their_mean_size": 5.0}, "LDA against r²SCAN+rVV10": {"on_each_member's_sign": {"agree": 2, "disagree": 0}, "on_each_pair's_order": {"agree": 1, "disagree": 0}, "mean_difference": -6.85, "mean_absolute_difference_as_percent_of_the_mean_size": 8.8, "mean_absolute_difference_in_changes_between_members_as_percent_of_their_mean_size": 2.0}}}, {"quantity": "the barrier to uniform reversal across the cation planes, in meV per formula unit", "methods_and_checks": ["DFT, from structures that the learned potential PET-MAD proposed. Each semilocal functional has its own relaxations, and any other method is a single point on those of r²SCAN+rVV10. A barrier is its top over the starting state, so it leaves out the larger climb from any lower structure on the way. Barriers have no measured values. The nearest checks against measurements follow, for r²SCAN+rVV10. The steepest slope of a uniform reversal's energy against its polarisation, on the route where it's least, against the coercive fields along c of (111) HfO2 films with Ce, Y or Zr: 7.7 times as large on 5 values (mark 50%). This missed our marks. Films switch by nuclei and moving walls."], "members": [{"member": "n = 0 (Hf32O64)", "r²SCAN+rVV10": 167.7, "r²SCAN": 182.0, "PBEsol": 170.5, "LDA": 166.2, "HSE06": 200.1, "RPA@r²SCAN": 180.2}, {"member": "n = 1 (Hf32O61N2)", "r²SCAN+rVV10": 180.5, "r²SCAN": 191.1, "PBEsol": 177.2, "LDA": 176.5, "HSE06": 206.6}, {"member": "n = 2 (Hf32O58N4)", "r²SCAN+rVV10": 199.4, "r²SCAN": 204.3, "PBEsol": 191.0, "LDA": 195.6, "HSE06": 219.3}, {"member": "n = 3 (Hf32O55N6)", "note": "No value, as the reversed state relaxed to a structure nearer to the tetragonal phase."}], "agreement": {"margin": 2.0, "all methods": {"on_each_member's_sign": {"agree": 3, "disagree": 0}, "on_each_pair's_order": {"agree": 3, "disagree": 0}}, "r²SCAN against r²SCAN+rVV10": {"on_each_member's_sign": {"agree": 3, "disagree": 0}, "on_each_pair's_order": {"agree": 3, "disagree": 0}, "mean_difference": 9.93, "mean_absolute_difference_as_percent_of_the_mean_size": 5.4, "mean_absolute_difference_in_changes_between_members_as_percent_of_their_mean_size": 29.7}, "PBEsol against r²SCAN+rVV10": {"on_each_member's_sign": {"agree": 3, "disagree": 0}, "on_each_pair's_order": {"agree": 3, "disagree": 0}, "mean_difference": -2.97, "mean_absolute_difference_as_percent_of_the_mean_size": 2.6, "mean_absolute_difference_in_changes_between_members_as_percent_of_their_mean_size": 35.3}, "LDA against r²SCAN+rVV10": {"on_each_member's_sign": {"agree": 3, "disagree": 0}, "on_each_pair's_order": {"agree": 3, "disagree": 0}, "mean_difference": -3.1, "mean_absolute_difference_as_percent_of_the_mean_size": 1.7, "mean_absolute_difference_in_changes_between_members_as_percent_of_their_mean_size": 7.9}, "HSE06 against r²SCAN+rVV10": {"on_each_member's_sign": {"agree": 3, "disagree": 0}, "on_each_pair's_order": {"agree": 3, "disagree": 0}, "mean_difference": 26.1, "mean_absolute_difference_as_percent_of_the_mean_size": 14.3, "mean_absolute_difference_in_changes_between_members_as_percent_of_their_mean_size": 39.4}}}, {"quantity": "the barrier on the lowest free path found, in meV per formula unit", "methods_and_checks": ["DFT, from structures that the learned potential PET-MAD proposed. Each semilocal functional has its own relaxations, and any other method is a single point on those of r²SCAN+rVV10. A barrier is its top over the starting state, so it leaves out the larger climb from any lower structure on the way. On a free path the rows of atoms needn't reverse in step, so its barrier depends on the cell's size. The main method is r²SCAN+rVV10. The other methods have only the saddle that is highest in the main one. Barriers have no measured values. The nearest checks against measurements follow, for r²SCAN+rVV10. The steepest slope of a uniform reversal's energy against its polarisation, on the route where it's least, against the coercive fields along c of (111) HfO2 films with Ce, Y or Zr: 7.7 times as large on 5 values (mark 50%). This missed our marks. Films switch by nuclei and moving walls."], "members": [{"member": "n = 0 (Hf32O64)", "r²SCAN+rVV10": 60.9, "r²SCAN": 65.4, "PBEsol": 60.0, "LDA": 59.7}, {"member": "n = 1 (Hf32O61N2)", "r²SCAN+rVV10": 53.1, "r²SCAN": 56.6, "PBEsol": 51.7, "LDA": 51.9, "HSE06": 61.4}, {"member": "n = 2 (Hf32O58N4)", "r²SCAN+rVV10": 31.3, "r²SCAN": 32.4, "PBEsol": 29.1, "LDA": 26.3, "HSE06": 29.3}, {"member": "n = 3 (Hf32O55N6)", "note": "No value, for a reason that its own record gives."}]}, {"quantity": "the polarisation that reverses by the tetragonal structure, in μC/cm²", "methods_and_checks": ["DFT, from structures that the learned potential PET-MAD proposed. Each semilocal functional has its own relaxations, and any other method is a single point on those of r²SCAN+rVV10. The nearest checks against measurements follow, for r²SCAN+rVV10. The polarisation by the tetragonal route, against spontaneous ones inferred from Y-doped HfO2 films: 12% off on 3 values (mark 20%). This met our marks. That polarisation, against √3 times the remanent one of (111) HfO2 films with Ce, Y or Zr: 2.1 times as large on 5 values (mark 20%); the changes are 46% off; 2 of 2 go the right way. This missed our marks. A remanent value counts only the part of a film that is polar and switches."], "members": [{"member": "n = 0 (Hf32O64)", "r²SCAN+rVV10": 53.9, "r²SCAN": 52.2, "PBEsol": 54.4, "LDA": 56.9}, {"member": "n = 1 (Hf32O61N2)", "r²SCAN+rVV10": 50.0, "r²SCAN": 48.4, "PBEsol": 50.5, "LDA": 52.6}, {"member": "n = 2 (Hf32O58N4)", "note": "Its own record lists a doubt. In LDA, the reversed state of the route by the tetragonal structure distorted past our own limits for counting it as that phase, or changed its variant.", "r²SCAN+rVV10": 41.4, "r²SCAN": 40.7, "PBEsol": 42.4}, {"member": "n = 3 (Hf32O55N6)", "note": "No value, as the reversed state distorted past our own limits for counting it as that phase, or changed its variant."}], "agreement": {"margin": 0.3, "all methods": {"on_each_member's_sign": {"agree": 3, "disagree": 0}, "on_each_pair's_order": {"agree": 3, "disagree": 0}}, "r²SCAN against r²SCAN+rVV10": {"on_each_member's_sign": {"agree": 3, "disagree": 0}, "on_each_pair's_order": {"agree": 3, "disagree": 0}, "mean_difference": -1.33, "mean_absolute_difference_as_percent_of_the_mean_size": 2.8, "mean_absolute_difference_in_changes_between_members_as_percent_of_their_mean_size": 8.0}, "PBEsol against r²SCAN+rVV10": {"on_each_member's_sign": {"agree": 3, "disagree": 0}, "on_each_pair's_order": {"agree": 3, "disagree": 0}, "mean_difference": 0.667, "mean_absolute_difference_as_percent_of_the_mean_size": 1.4, "mean_absolute_difference_in_changes_between_members_as_percent_of_their_mean_size": 4.0}, "LDA against r²SCAN+rVV10": {"on_each_member's_sign": {"agree": 2, "disagree": 0}, "on_each_pair's_order": {"agree": 1, "disagree": 0}, "mean_difference": 2.8, "mean_absolute_difference_as_percent_of_the_mean_size": 5.4, "mean_absolute_difference_in_changes_between_members_as_percent_of_their_mean_size": 10.3}}}, {"quantity": "the polarisation that reverses across the cation planes, in μC/cm²", "methods_and_checks": ["DFT, from structures that the learned potential PET-MAD proposed. Each semilocal functional has its own relaxations, and any other method is a single point on those of r²SCAN+rVV10. The nearest checks against measurements follow, for r²SCAN+rVV10. The polarisation by the tetragonal route, against spontaneous ones inferred from Y-doped HfO2 films: 12% off on 3 values (mark 20%). This met our marks. That polarisation, against √3 times the remanent one of (111) HfO2 films with Ce, Y or Zr: 2.1 times as large on 5 values (mark 20%); the changes are 46% off; 2 of 2 go the right way. This missed our marks. A remanent value counts only the part of a film that is polar and switches."], "members": [{"member": "n = 0 (Hf32O64)", "r²SCAN+rVV10": 68.2, "r²SCAN": 69.3, "PBEsol": 67.7, "LDA": 67.4}, {"member": "n = 1 (Hf32O61N2)", "r²SCAN+rVV10": 67.6, "r²SCAN": 68.6, "PBEsol": 67.2, "LDA": 67.2}, {"member": "n = 2 (Hf32O58N4)", "r²SCAN+rVV10": 77.0, "r²SCAN": 76.9, "PBEsol": 76.2, "LDA": 77.3}, {"member": "n = 3 (Hf32O55N6)", "note": "No value, as the reversed state relaxed to a structure nearer to the tetragonal phase."}], "agreement": {"margin": 0.3, "all methods": {"on_each_member's_sign": {"agree": 3, "disagree": 0}, "on_each_pair's_order": {"agree": 2, "disagree": 0, "too_close_to_tell": 1}}, "r²SCAN against r²SCAN+rVV10": {"on_each_member's_sign": {"agree": 3, "disagree": 0}, "on_each_pair's_order": {"agree": 3, "disagree": 0}, "mean_difference": 0.667, "mean_absolute_difference_as_percent_of_the_mean_size": 1.0, "mean_absolute_difference_in_changes_between_members_as_percent_of_their_mean_size": 12.8}, "PBEsol against r²SCAN+rVV10": {"on_each_member's_sign": {"agree": 3, "disagree": 0}, "on_each_pair's_order": {"agree": 3, "disagree": 0}, "mean_difference": -0.567, "mean_absolute_difference_as_percent_of_the_mean_size": 0.8, "mean_absolute_difference_in_changes_between_members_as_percent_of_their_mean_size": 4.3}, "LDA against r²SCAN+rVV10": {"on_each_member's_sign": {"agree": 3, "disagree": 0}, "on_each_pair's_order": {"agree": 2, "disagree": 0, "too_close_to_tell": 1}, "mean_difference": -0.3, "mean_absolute_difference_as_percent_of_the_mean_size": 0.7, "mean_absolute_difference_in_changes_between_members_as_percent_of_their_mean_size": 11.7}}}]}